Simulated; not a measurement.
{"step": "SiHF3* → SiHF2* + F*", "face": "HfSi(210)", "about": "Part of a network of reactions for the thermal atomic layer deposition of HfSi on itself. The slab was cut from the crystal at rev-vdW-DF2's lattice (a = 6.878, b = 3.778, c = 5.234 Å), and is 6.0 Å thick, with its lowest 42% of atoms held and Si outermost. In rev-vdW-DF2 it had the lowest surface energy of 39 endings of 9 low-index faces that aren't polar, each in its smallest cell, at chemical potentials midway between those of the film's equilibria with its two neighbouring solids. In rev-vdW-DF2's tests of this slab with Cl, CO and an adatom, a finer k-mesh than the energies' moved an energy of adsorption by up to 0.004 eV (0.2%), a wider cell (where the site was the same) by 0.009 eV (0.5%), and more held layers by 0.07 eV (4.1%), where the percentages are of those energies' mean size.", "method": "Plane-wave PAW DFT in our DFT code. rev-vdW-DF2 made the structures and vibrations, from starts that learned potentials proposed, and r²SCAN+rVV10, optB88-vdW and RPBE are single points on those structures. optB88-vdW is close kin to rev-vdW-DF2, so their agreement shows little, and RPBE has no dispersion, so it binds large fragments too weakly. A star marks what is adsorbed. Each fragment is alone in its cell on a clean face, where a film that grows is crowded and rough. Energies are electronic, with no zero-point energy unless they say so. The slab is Hf24Si24, with its lowest 20 atoms held, in a cell of 1.07 nm² by 22.5 Å, with a dipole correction. Its k-mesh is 2×2 shifted for structures and 3×3 for energies, which are extrapolated from a Gaussian smearing of 0.2 eV. Each energy had a search for lower electronic states. rev-vdW-DF2's also tested for a magnet, and the other methods have spin only where it found one. Wavenumbers are with the slab held still, so by the reduced mass the stretch of a bond to one of its atoms is too low, by up to about half where that atom is much the lighter. Reactants and products are each at their lowest found, and apart, from runs that aren't among those timed here. For a metal complex that any cycle doses, a whole silane, H2, O2, O3 and N2O, that is only among the forms in which it lands from the gas. Free molecules and solids were relaxed in rev-vdW-DF2 too, in cells and meshes of their own, and each method has one cutoff for them and the slab. Atoms count as bonded within 1.22 times the sum of their covalent radii plus 0.1 Å, and hollows of different stacking aren't told apart.", "search": "The learned potential PET-MAD began 18 scans and 40 guesses with the bonds half made, and refined the lowest, which it also tried at 24 other places. Another learned potential climbed from 32 copies of the lowest tops. DFT tried 3 of the lowest paths, and a lower one may exist. Moves between sites and conformers are taken to be faster than the step. One calculator jumped between all these structures, which is the likely cause of any warning on its trajectory's energy.", "known_errors": ["Against 15 barriers of small molecules on Ru, Rh, Ir and NiAl, derived from measurements (three are those of functionals that match molecular beams, one of them RPBE), the mean absolute error was 0.41 eV (46% of the mean size) in rev-vdW-DF2, 0.50 (55%) in r²SCAN+rVV10, 0.35 (39%) in optB88-vdW and 0.16 (18%) in RPBE. On average rev-vdW-DF2 put the 7 from the gas 0.56 eV (77%) too low, the 5 splittings on the surface 0.29 eV (31%) too low and the 3 recombinations 0.28 eV (22%) too high. In rev-vdW-DF2, 29 differences between them of over 0.2 eV (0.87 on average) were 58% off, and 86% had the right sign. So rev-vdW-DF2 missed our pass mark (0.2 eV and 25%, with differences under 50% off and 85% right in sign). RPBE met it. Trends between faces are barely tested. No measured case had a halogen, a precursor or a large ligand, or was on Mo or a silicide.", "A random 162 steps were searched again on PET-MAD alone, about three times as hard and from another seed. In rev-vdW-DF2 its top was over 0.1 eV lower (about 14% of a typical barrier) in 24, and that much higher in 11. Only 10 of the lower ones were converged saddles that lead to the products, and those were at most 0.5 eV lower.", "As a test of the program alone, VASP made r²SCAN+rVV10 single points on the same structures for 1099 steps of smaller fragments without spin. Its barriers differed from our DFT code's by a mean 0.004 eV (0.6% of their mean size), and by at most 0.03."], "outcome": "The top is a saddle that was converged on DFT's forces, with a negative curvature along its mode. DFT relaxations from its two sides gave the structures before and after it. Those could stop at 0.05 eV/Å, so either may be a shelf and no true minimum.", "top_above_the_reactants_eV": {"rev-vdW-DF2": 0.23, "r²SCAN+rVV10": 0.29, "optB88-vdW": 0.19, "RPBE": 0.3, "range": "0.11 eV, 44% of their mean size (0.10 eV without RPBE)"}, "top_above_the_free_molecule_eV": {"rev-vdW-DF2": -0.81, "r²SCAN+rVV10": -0.92, "optB88-vdW": -0.84, "RPBE": -0.02, "range": "0.90 eV, 139% of their mean size (0.11 eV without RPBE)", "signs": "too near zero to tell"}, "reaction_energy_eV": {"rev-vdW-DF2": -0.13, "r²SCAN+rVV10": 0.04, "optB88-vdW": -0.22, "RPBE": -0.2, "range": "0.26 eV, 176% of their mean size (0.26 eV without RPBE)", "signs": "differ"}, "rates": {"about": "By transition-state theory, at kT/h over the highest in free energy of the top and the two sides, with no tunnelling, diffusion or count of equivalent paths. Where two fragments meet, a constant is per site, and is to be multiplied by both coverages. The adsorbate's atoms vibrate harmonically on a rigid slab, with imaginary modes and those under 50 cm⁻¹ raised to that, which understates the entropy of what is loosely bound.", "°C": [200, 300, 400], "forward": {"rev-vdW-DF2_zero_point_change_to_the_top_eV": -0.02, "rev-vdW-DF2_prefactor_over_the_top_at_300_°C_per_s": "3.5e+12", "log10_rate_constant_per_s": {"rev-vdW-DF2": [10.3, 10.7, 11.0], "r²SCAN+rVV10": [9.7, 10.2, 10.6], "optB88-vdW": [10.8, 11.1, 11.4], "RPBE": [9.5, 10.1, 10.5], "range": [1.3, 1.0, 0.9], "range_without_RPBE": [1.1, 0.9, 0.8]}}, "backward": {"rev-vdW-DF2_zero_point_change_to_the_top_eV": 0.01, "rev-vdW-DF2_prefactor_over_the_top_at_300_°C_per_s": "7.3e+11", "log10_rate_constant_per_s": {"rev-vdW-DF2": [8.0, 8.7, 9.1], "r²SCAN+rVV10": [9.2, 9.6, 10.0], "optB88-vdW": [7.4, 8.2, 8.7], "RPBE": [6.5, 7.4, 8.1], "range": [2.7, 2.2, 1.9], "range_without_RPBE": [1.8, 1.4, 1.3]}}, "from_the_gas": {"about": "Of an ideal gas that is trapped at every collision, and then either leaves or takes this step, on 15 sites a nm².", "collisions_per_site_and_s_at_10_Pa": [8700.0, 7900.0, 7300.0], "log10_chance_per_collision": {"rev-vdW-DF2": [0.0, 0.0, 0.0], "r²SCAN+rVV10": [0.0, 0.0, 0.0], "optB88-vdW": [0.0, 0.0, 0.0], "RPBE": [-4.3, -4.2, -4.1], "range": [4.3, 4.2, 4.1], "range_without_RPBE": [0.0, 0.0, 0.0]}}}, "in_rev-vdW-DF2": {"apart": {"SiHF3*": "Si to 2 Hf; H to 1 Hf; F to 1 Hf", "F*": "F to 1 Hf", "SiHF2*": "Si to 2 Hf; F to 1 Hf"}, "along_the_path": {"before": {"eV_against_the_top_on_the_structures_mesh": -0.02, "parting_Si2–F5_Å": 1.87, "bonded": "Si to 3 Hf and 1 Si; H to 1 Hf; F to 1 Hf (×2)"}, "top": {"eV_against_the_top_on_the_structures_mesh": 0.0, "parting_Si2–F5_Å": 2.12, "bonded": "Si to 2 Hf and 1 Si; H to 1 Hf; F to 1 Hf (×2)"}, "after": {"eV_against_the_top_on_the_structures_mesh": -0.32, "parting_Si2–F5_Å": 3.4, "bonded": "Si to 2 Hf and 1 Si; H to 1 Hf; F to 1 Hf (×2)"}}, "at_the_top": {"bonds_to_the_slab_Å": {"Si2–Si(s)": [2.27], "Si2–Hf(s)": [2.98, 3.27], "H3–Hf(s)": [2.21], "F4–Hf(s)": [2.25], "F5–Hf(s)": [2.07]}, "own_bonds_Å": {"F1–Si2": 1.59, "Si2–H3": 1.54, "Si2–F4": 1.78, "Si2–F5": 2.12}, "bader_charge_e": -1.18, "bader_charges_e": {"F1": -0.83, "Si2": 1.94, "H3": -0.67, "F4": -0.85, "F5": -0.78}, "work_function_eV": {"clean": 4.4, "with_it": 4.89}, "d_band_centre_of_the_bonded_atoms_when_clean_eV": 1.4, "largest_move_of_a_slab_atom_Å": 0.27, "wavenumbers_cm-1": "117i 73 120 132 144 214 239 325 387 414 485 748 882 1018 1806", "structure_Å": "F1 0.00 0.00 3.27; Si2 -0.02 0.26 1.70; H3 -1.11 1.31 1.36; F4 1.37 1.37 1.76; F5 -1.52 -1.25 1.70; Hf(s) -1.15 1.31 -0.85; Hf(s) 2.20 1.56 -0.32; Si(s) 0.64 -0.83 -0.17; Hf(s) -1.82 -1.95 -0.23"}}, "run_times": ["a search for a fragment's poses with the learned potential PET-MAD (53 atoms): 403 s on 16 vCPUs (AMD EPYC).", "a search for a step's saddles with the learned potential PET-MAD (53 atoms): 606 s on 16 vCPUs (Intel Xeon).", "rev-vdW-DF2 search for a saddle and its ends in our DFT code, with the learned potential PET-MAD choosing the steps, 2 runs (53 atoms): 350 to 442 s each on 16 vCPUs (AMD EPYC).", "rev-vdW-DF2 relaxation of a slab in our DFT code (48 atoms): 69 s on 16 vCPUs (Intel Xeon).", "rev-vdW-DF2 single point on a slab in our DFT code, with a search for lower electronic states, 3 runs (48 to 53 atoms): 25 to 248 s each on 16 vCPUs (AMD EPYC, Intel Xeon).", "r²SCAN+rVV10 single point on a slab in our DFT code, with a search for lower electronic states, 2 runs (48 to 53 atoms): 90 to 136 s each on 16 vCPUs (AMD EPYC, Intel Xeon).", "optB88-vdW single point on a slab in our DFT code, with a search for lower electronic states, 2 runs (48 to 53 atoms): 46 to 50 s each on 16 vCPUs (AMD EPYC).", "RPBE single point on a slab in our DFT code, with a search for lower electronic states, 2 runs (48 to 53 atoms): 24 to 93 s each on 16 vCPUs (AMD EPYC, Intel Xeon).", "searches for saddles and their ends with a learned potential, and not DFT (53 atoms): 9 s on one shared H100.", "rev-vdW-DF2 force constants of an adsorbate by finite differences in our DFT code (53 atoms): 555 s on 16 vCPUs (Intel Xeon)."]}